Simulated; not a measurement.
{"formula": "Sr5SnSe6", "space_group": "C2/m", "property": "band gap", "method": {"name": "HSE06, without phonons or spin–orbit coupling, but for the values that name the coupling", "program": "dft", "known_error": "In our tests on 150 semiconductors to which it gave 1 to 4 eV, HSE06 missed the measured gap by 0.3 eV on average, and was up to about 1 eV too narrow in ionic ones."}, "notes": ["The change that spin–orbit coupling makes to the gap is from HSE06 made self-consistent with it.", "Coordinates of k are in the reciprocal axes of the conventional cell."], "values": {"band_gap_eV": 2.69, "gap_type": "indirect", "valence_top_at": "zone-boundary point k = (0, 0, 0.5)", "conduction_bottom_at": "zone-boundary point k = (0, 1, 0)", "least_direct_gap_eV": 2.98, "least_direct_gap_at": "zone-boundary point k = (0, 1, 0)", "band_gap_with_spin_orbit_eV": 2.68, "least_direct_gap_with_spin_orbit_eV": 2.96}, "structure": {"cell": {"a": 7.608, "b": 13.177, "c": 7.607, "beta": 109.46}, "sites": [["Sr", "2a", 0, 0, 0], ["Sr", "4g", 0, 0.3343, 0], ["Sr", "4h", 0, 0.1669, 0.5], ["Sn", "2d", 0, 0.5, 0.5], ["Se", "4i", 0.2522, 0, 0.7477], ["Se", "8j", 0.2479, 0.3349, 0.7483]], "relaxed_in": "r²SCAN+rVV10", "starting_structure": "a calculated one from the Alexandria database"}, "ground_state": {"method": "r²SCAN+rVV10", "program": "dft", "energy_above_hull_meV_per_atom": 24, "band_gap_eV": 2.3, "band_gap_with_spin_orbit_eV": 2.29, "magnetic_order": "none"}, "run_times": {"this_property": ["HSE06 single point with band energies, 2 runs (12 atoms): 28 s (18 k-points, bands at 1 k-point) and 43 s (3×3×3 k-mesh, bands at 6 k-points) on 16 vCPUs (AMD EPYC).", "HSE06+SOC single point with band energies (12 atoms, 18 k-points, bands at 1 k-point): 89 s on 32 vCPUs (AMD EPYC).", "Together these used 66 vCPU-minutes."]}}